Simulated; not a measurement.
{"formula": "C17H13ClCuN2O6", "space_group": "P-1", "property": "orbital make-up of the electronic states", "method": {"name": "r²SCAN+rVV10, with Löwdin's projections of the states", "program": "our DFT code", "known_error": "In our tests on 61 crystals, our DFT code and VASP agreed within 0.05 eV on a centre and 1 point on a share nine times in ten, but another choice of orbitals often changes a share by 10 to 60% of itself, and typically moves a centre by 0.1 eV, or by 0.3 for an early metal's d and 0.7 for a metal's p."}, "notes": ["Our DFT code projects the states on free atoms' orbitals, made orthogonal by Löwdin's method, and our own script averages over energy, so counts and shares are approximate.", "A shell's centre is the mean energy of the middle 80% of its filled states, over all its element's atoms, and its marks are the means around their 10% and 90% points. Its count includes its share of the bonds, so a formally empty shell has one too.", "Energies are from the valence-band top, and states are counted down to −12 eV. A shell may have gaps between its marks, so its centre is a mean and needn't be a level. Weight in a distant band can pull a mark far out, and the centre too.", "The shares of the highest filled and the lowest empty state are means over any states that are degenerate with them. Those within 0.3 eV can differ, since a flatter band nearby can outweigh that state.", "The rest of the states lies in shells that aren't named, such as most elements' outer s, or in no orbital, as between the atoms. Most metals' empty p shells aren't projected on, so their neighbours' counts and shares take in part of that weight.", "The remaining notes are on the crystal's structure and ground state.", "Without a U, the gap in r²SCAN+rVV10 of a compound with moments on an open d shell can be several times too narrow.", "r²SCAN+rVV10 can choose the wrong magnetic order, or give one to a crystal that really has none."], "caution": "Some of these results are doubtful; see the notes after them.", "values": {"filled_shells": {"N 2p": {"electrons_per_atom": 3.5, "centre_eV": -5.19, "lower_mark_eV": -9.6, "upper_mark_eV": -2.0}, "H 1s": {"electrons_per_atom": 0.7, "centre_eV": -6.24, "lower_mark_eV": -10.2, "upper_mark_eV": -3.5}, "Cu 3d": {"electrons_per_atom": 9.3, "centre_eV": -2.25, "lower_mark_eV": -4.7, "upper_mark_eV": -0.9}, "C 2p": {"electrons_per_atom": 2.7, "centre_eV": -5.31, "lower_mark_eV": -9.7, "upper_mark_eV": -1.7}, "O 2p": {"electrons_per_atom": 4.7, "centre_eV": -4.09, "lower_mark_eV": -8.5, "upper_mark_eV": -1.3}, "Cl 3p": {"electrons_per_atom": 1.4, "centre_eV": -8.41, "lower_mark_eV": -8.6, "upper_mark_eV": -6.6}}, "shares_within_0.3_eV_of_the_valence_band_top_percent": {"C 2p": 38, "O 2p": 30, "Cu 3d": 19, "N 2p": 7, "H 1s": 2, "the rest": 4}, "shares_within_0.3_eV_of_the_conduction_band_bottom_percent": {"Cu 3d": 55, "O 2p": 16, "N 2p": 12, "C 2p": 7, "H 1s": 2, "the rest": 8}, "shares_of_the_highest_filled_state_percent": {"O 2p": 31, "Cu 3d": 29, "N 2p": 16, "C 2p": 13, "H 1s": 4, "the rest": 7}, "shares_of_the_lowest_empty_state_percent": {"Cu 3d": 54, "O 2p": 16, "N 2p": 12, "C 2p": 9, "H 1s": 2, "the rest": 8}, "other_spins_edge_below_the_valence_band_top_eV": 0.13, "other_spins_edge_above_the_conduction_band_bottom_eV": 0.4, "top_and_bottom_have_opposite_spins": true}, "structure": {"cell": {"a": 8.18, "b": 9.225, "c": 11.754, "alpha": 79.18, "beta": 68.53, "gamma": 81.22}, "sites": [["N", "2i", 0.124, 0.0615, 0.2595], ["N", "2i", 0.1402, 0.086, 0.7051], ["H", "2i", 0.0111, 0.2696, 0.0273], ["H", "2i", 0.105, 0.4507, 0.3731], ["H", "2i", 0.0905, 0.4547, 0.7214], ["H", "2i", 0.1769, 0.8689, 0.9603], ["H", "2i", 0.2722, 0.3952, 0.0082], ["H", "2i", 0.2896, 0.2554, 0.6004], ["H", "2i", 0.328, 0.082, 0.315], ["H", "2i", 0.3629, 0.4613, 0.7685], ["H", "2i", 0.4395, 0.2959, 0.1477], ["H", "2i", 0.418, 0.0272, 0.9149], ["H", "2i", 0.4495, 0.8823, 0.537], ["H", "2i", 0.4841, 0.22, 0.7274], ["H", "2i", 0.4571, 0.3273, 0.3286], ["Cu", "2i", 0.0209, 0.8957, 0.3885], ["C", "2i", 0.0338, 0.3532, 0.4241], ["C", "2i", 0.037, 0.1092, 0.1798], ["C", "2i", 0.0852, 0.2307, 0.0887], ["C", "2i", 0.1081, 0.9777, 0.8029], ["C", "2i", 0.1221, 0.6603, 0.5978], ["C", "2i", 0.1735, 0.5454, 0.6795], ["C", "2i", 0.2055, 0.9545, 0.8809], ["C", "2i", 0.2222, 0.7864, 0.5448], ["C", "2i", 0.2301, 0.3003, 0.0778], ["C", "2i", 0.2646, 0.127, 0.2479], ["C", "2i", 0.2708, 0.1708, 0.6802], ["C", "2i", 0.3235, 0.2458, 0.1568], ["C", "2i", 0.3224, 0.549, 0.7065], ["C", "2i", 0.3408, 0.043, 0.8552], ["C", "2i", 0.3735, 0.7872, 0.576], ["C", "2i", 0.3763, 0.1516, 0.7523], ["C", "2i", 0.4231, 0.6707, 0.6525], ["O", "2i", 0.0993, 0.2663, 0.4951], ["O", "2i", 0.1366, 0.6718, 0.1194], ["O", "2i", 0.179, 0.8995, 0.4737], ["O", "2i", 0.2173, 0.6875, 0.2909], ["O", "2i", 0.3525, 0.8294, 0.0969], ["O", "2i", 0.4176, 0.5688, 0.1256], ["Cl", "2i", 0.282, 0.6892, 0.1571]], "relaxed_in": "r²SCAN+rVV10", "starting_structure": "a measured one from the Crystallography Open Database"}, "ground_state": {"method": "r²SCAN+rVV10", "program": "our DFT code", "energy_above_hull_meV_per_atom": 442, "magnetic_order": "ferromagnetic", "kind_of_order_is_decided_in_this_method": false}, "notes_on_the_results": {"notes": ["What a shell has below the lowest energy that is counted, as in the 2s bands of N, O and F, is left out, so its count can be short. That limit may run through a band here, so the marks and centres of H 1s may depend on it.", "The remaining notes are on the crystal's structure and ground state.", "Its volume ends 7% smaller than in the measured structure from which it began. The calculation leaves out thermal and zero-point expansion.", "The magnetic order is undecided, since the lowest states are too close to rank with confidence."]}, "run_times": {"this_property": ["Our DFT code, r²SCAN+rVV10 single point with density of states (80 atoms, 36 k-points, 240-point k-mesh for the density of states, spin-polarised): 9.3 min on 16 vCPUs (Intel Xeon)."]}}